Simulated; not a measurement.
{"subject": "A step of wet etching: the Si–Ge bond of Si(OH)₃–GeH₃, attacked in water by OH⁻ with N(CH₃)₄⁺, with 3 further water molecules", "context": "The cluster is a free molecule that stands for one site of SiGe, with no lattice to hold it. The etchant is met in concentrated TMAH. Clusters and etchants are crossed systematically, so this needn't be a workable etch, and one step's rate isn't a film's etch rate.", "cluster_smiles": "O[Si:1](O)(O)[GeH3:2]", "etchant_smiles": "[OH-:3].C[N+](C)(C)C", "numbered_atoms": "1 is the centre, 2 leaves it, and 3 or an atom like it attacks. Protons on N, O, S and halogens are free to move, so the names are of the starting forms.", "total_charge": 0, "method": {"search": "A learned potential (OrbMol-v2), with a correction for the solvent that we fitted to DFT, searched at random for the complexes, intermediates and saddles, with protons passing directly or by way of the other molecules. It kept only paths on which the named etchant breaks the named bond, though a water may bind the centre too, and which leave the cluster's other bonds whole. So an attack by another of the molecules, on another bond or on a capping group may be faster. Most of that search ran on a quicker network that we taught to copy the potential, which then refined the lowest. All structures are closed shells, so no path by way of radicals, or of the solid's own electrons and holes, was searched.", "structures_and_vibrations": "B3LYP-D4 in PySCF, in a C-PCM continuum of water with SMD's radii (but at least 2 Å for metals), then converged the lowest candidates, followed each saddle downhill to both its ends by relaxations in short steps, and gave the vibrations, by differences of its forces. Its basis is def2-SVP on H to F, and def2-TZVP on heavier atoms without the main groups' f functions, with diffuse functions on N, chalcogens and halogens. Every structure, vibration and energy here is from DFT or beyond. ", "energies": "Final energies are single points by PySCF, in the def2-TZVPD basis with density fitting, in SMD's continuum of water at 25 °C, with SMD18's radii for Br and I and at least 2 Å for each metal. Elements past Kr have def2's scalar-relativistic core potentials, and there is no other relativity, no spin–orbit coupling and no counterpoise correction. The second continuum is C-PCM, with 1.2 times the van der Waals radii (1.32 Å for H, and at least 2.4 Å for metals) and no surface tensions. The values in a vacuum are on the same structures. There most ions with two or more negative charges don't bind their last electrons, which only the basis holds in. CCSD(T) is a composite estimate of its basis limit in a vacuum, with ωB97M-V's solvation energy added: Hartree–Fock in quadruple zeta, MP2's correlation extrapolated from triple and quadruple zeta (both by PySCF), and Psi4's DLPNO-CCSD(T) less its local MP2 in triple zeta, with its normal cut-offs, but for a tight one on pairs and looser ones on triples. The bases are jun-cc-pV(n+d)Z for H, B to F and Al to Cl, cc-pwCVnZ for the d block, and aug-cc-pwCVnZ less its highest diffuse shell for the heavier p block, with core potentials from Cu on. The d block's outer cores and the heavier p block's d shells are correlated, and other cores are frozen. On 14 small reactions of ours, the local approximation was 0.014 eV (0.6% of their mean size) from canonical CCSD(T) on average, and at most 0.04 eV (3%), and bound every complex a little too weakly.", "charges_and_bond_orders": "Charges, Wiberg's bond orders (both in intrinsic atomic orbitals) and frontier levels are ωB97M-V's in SMD. Atoms are numbered by their lines in that point's own structure, and angles are in degrees.", "free_energies": "A free energy adds to each method's energy the zero-point and thermal terms of a rigid rotor and harmonic oscillator, with Grimme's free-rotor entropy for soft modes, at 1 mol/L. Each state is the lowest arrangement that was found for it, with no symmetry number or entropy of conformers, so values are for one bond. Changes of conformer and of hydrogen bonds, the moves of protons away from an intermediate's centre or within the reactants' and products' complexes, and a metal's uptake of water are all taken to be fast.", "barriers_and_rates": "The barrier is the largest rise in free energy along the path, from the separate reactants, their complex, or any intermediate that is reached before that rise's top. B3LYP-D4, with estimated thermal terms, judges which minima off the path are so reached. But where such a minimum seemed deep enough to raise the barrier, and its way in lay within about 30 kJ/mol of that top, ωB97M-V at 25 °C settles it for all methods. Every method's barrier is along the path that is lowest by ωB97M-V, which needn't be its own lowest. Rates are Eyring's, with no tunnelling or recrossing. The continuum is that of pure water at 25 °C at every temperature, which is a rough stand-in for a hot or concentrated bath, and its own entropy is counted in the energy. Bringing molecules together costs a gas's entropy here, so a barrier from the separate reactants probably grows too fast with temperature, by roughly 15 kJ/mol in 100 K, and these rates give no reliable activation energy."}, "known_errors": "These calculations missed their check against measurements, in every method. On 31 measured rates of molecules in water, ωB97M-V's barriers are 13 kJ/mol (17%) off on average, which is over a hundredfold in rate. It orders 49 of 53 clearly different pairs of molecules' rates rightly, but its differences are about as far off as the measured ones are large. Against 19 etch rates of Si, Ge and their compounds, each taken as one site's barrier, it's 27 kJ/mol (30%) off, and orders only 16 of 21 clear pairs rightly, so it doesn't predict selectivities. Its 22 activation energies are 30 kJ/mol (51%) too low on average. No molecule tested an oxidation, fluoride's attack on Si, or any bond of Si or Ge but Si–O, and nothing tested HfO₂, ZrO₂, a low-k film or any III–V compound but AlN. For bonds of Ge, ωB97M-V rightly makes SiGe slower than Si in TMAH, but with a barrier 40 kJ/mol (46%) too high. That of Ge in H₂O₂ is 57 (83%) too high, which wrongly makes it slower than Si there, though it really etches far faster. Water's own path also runs in such a bath, so a barrier above water's doesn't mean that this etchant slows the step. In our own tests, three new searches in place of the one, with an earlier and less thorough way of following them up, moved 102 barriers by 4 kJ/mol (6%) on average, 13 of them by over 10, and by at most 26. Converging and vibrating the structures again in a triple-zeta basis on every atom moved 21 smaller cases' barriers by 1.2 kJ/mol (1.4%) on average, and by at most 4. The forces leave out the grid's response. Adding it, on a finer grid, moved 34 structures' free energies by 0.3 kJ/mol on average (0.4% of a typical barrier), and by at most 3.", "separate_reactants": {"about": "The zero of every level is the cluster alone at 1 mol/L, and the etchant together with its waters at 1 mol/L, each in the continuum. That leaves out the coming together of C₄H₁₂N⁺ and OH⁻ from a dilute bath, whose free energy is +6 kJ/mol by ωB97M-V at 1 mol/L, from three waters round each.", "cluster": {"centre": "Si2", "centre's_charge": 1.61, "centre's_neighbours": [{"atoms": "Si2–Ge5", "group": "GeH₃, which leaves", "length_ang": 2.386, "bond_order": 0.88, "charge": 0.12}, {"atoms": "Si2–O1", "group": "OH", "length_ang": 1.647, "bond_order": 0.74, "charge": -0.92, "hydrogen_bonds_accepted": 0, "angle_from_the_leaving_atom": 112}, {"atoms": "Si2–O3", "group": "OH", "length_ang": 1.647, "bond_order": 0.74, "charge": -0.92, "hydrogen_bonds_accepted": 0, "angle_from_the_leaving_atom": 112}, {"atoms": "Si2–O4", "group": "OH", "length_ang": 1.647, "bond_order": 0.74, "charge": -0.92, "hydrogen_bonds_accepted": 0, "angle_from_the_leaving_atom": 112}], "highest_filled_eV": -9.786, "lowest_empty_eV": 0.733}, "etchant_with_its_waters": {"molecules": "C₄H₁₂N⁺ + OH⁻ + 3 H₂O", "highest_filled_eV": -9.823}}, "mechanism": "associative: the centre takes a new group, and the bond breaks afterwards", "lowest_path_found": [{"point": "the reactants' complex", "molecules": "GeSiH₅O₃⁻ + C₄H₁₂N⁺ + 4 H₂O", "free_energy_at_25_C_kJ_per_mol": {"ωB97M-V": -23.6, "PBE0-D3(BJ)": -26.1, "r²SCAN-D4": -29.6, "LC-ωPBE-D3(BJ)": -18.9, "ωB97M-V in C-PCM": -37.6}, "energy_without_thermal_terms_by_ωB97M-V_kJ_per_mol": -91.8, "centre": "Si2", "centre's_charge": 1.56, "centre's_neighbours": [{"atoms": "Si2–Ge5", "group": "GeH₃, which leaves", "length_ang": 2.401, "bond_order": 0.82, "charge": 0.06}, {"atoms": "Si2–O1", "group": "O", "length_ang": 1.594, "bond_order": 0.94, "charge": -1.07, "hydrogen_bonds_accepted": 2, "angle_from_the_leaving_atom": 110}, {"atoms": "Si2–O3", "group": "OH", "length_ang": 1.66, "bond_order": 0.72, "charge": -0.95, "hydrogen_bonds_accepted": 0, "angle_from_the_leaving_atom": 108}, {"atoms": "Si2–O4", "group": "OH", "length_ang": 1.659, "bond_order": 0.72, "charge": -0.95, "hydrogen_bonds_accepted": 0, "angle_from_the_leaving_atom": 108}], "imaginary_modes_counted_as_real_per_cm": ["3i"]}, {"point": "saddle 1", "what": "Between the two ends of its descents, Si2–O6 forms.", "unstable_mode_per_cm": "143i", "that_mode_mostly_changes": ["Si2–O6"], "free_energy_at_25_C_kJ_per_mol": {"ωB97M-V": 32.4, "PBE0-D3(BJ)": 36.3, "r²SCAN-D4": 30.3, "LC-ωPBE-D3(BJ)": 38.7, "ωB97M-V in C-PCM": 25.6}, "energy_without_thermal_terms_by_ωB97M-V_kJ_per_mol": -46.9, "centre": "Si2", "centre's_charge": 1.56, "centre's_neighbours": [{"atoms": "Si2–Ge5", "group": "GeH₃, which leaves", "length_ang": 2.385, "bond_order": 0.86, "charge": 0.1}, {"atoms": "Si2–O1", "group": "OH", "length_ang": 1.647, "bond_order": 0.75, "charge": -0.92, "hydrogen_bonds_accepted": 0, "angle_from_the_leaving_atom": 117}, {"atoms": "Si2–O3", "group": "OH", "length_ang": 1.663, "bond_order": 0.73, "charge": -0.92, "hydrogen_bonds_accepted": 0, "angle_from_the_leaving_atom": 118}, {"atoms": "Si2–O4", "group": "OH", "length_ang": 1.692, "bond_order": 0.66, "charge": -0.94, "hydrogen_bonds_accepted": 0, "angle_from_the_leaving_atom": 103}, {"atoms": "Si2–O6", "group": "OH", "length_ang": 2.443, "bond_order": 0.19, "charge": -0.9, "hydrogen_bonds_accepted": 2, "angle_from_the_leaving_atom": 78}]}, {"point": "intermediate 1", "what": "an adduct", "molecules": "GeSiH₇O₄⁻ + C₄H₁₂N⁺ + 3 H₂O", "free_energy_at_25_C_kJ_per_mol": {"ωB97M-V": -5.4, "PBE0-D3(BJ)": 2.6, "r²SCAN-D4": -0.1, "LC-ωPBE-D3(BJ)": 7.9, "ωB97M-V in C-PCM": -11.1}, "energy_without_thermal_terms_by_ωB97M-V_kJ_per_mol": -83.0, "centre": "Si2", "centre's_charge": 1.66, "centre's_neighbours": [{"atoms": "Si2–Ge5", "group": "GeH₃, which leaves", "length_ang": 2.586, "bond_order": 0.65, "charge": -0.08}, {"atoms": "Si2–O1", "group": "OH", "length_ang": 1.701, "bond_order": 0.66, "charge": -0.88, "hydrogen_bonds_accepted": 1, "angle_from_the_leaving_atom": 90}, {"atoms": "Si2–O3", "group": "OH", "length_ang": 1.692, "bond_order": 0.69, "charge": -0.92, "hydrogen_bonds_accepted": 0, "angle_from_the_leaving_atom": 86}, {"atoms": "Si2–O4", "group": "OH", "length_ang": 1.751, "bond_order": 0.57, "charge": -0.9, "hydrogen_bonds_accepted": 1, "angle_from_the_leaving_atom": 179}, {"atoms": "Si2–O13", "group": "OH", "length_ang": 1.701, "bond_order": 0.66, "charge": -0.87, "hydrogen_bonds_accepted": 1, "angle_from_the_leaving_atom": 91}], "imaginary_modes_counted_as_real_per_cm": ["6i"]}, {"point": "saddle 2", "what": "Between the two ends of its descents, Si2–Ge5 breaks.", "unstable_mode_per_cm": "123i", "that_mode_mostly_changes": ["Si2–Ge5"], "free_energy_at_25_C_kJ_per_mol": {"ωB97M-V": -3.1, "PBE0-D3(BJ)": 5.8, "r²SCAN-D4": 4.2, "LC-ωPBE-D3(BJ)": 17.6, "ωB97M-V in C-PCM": -7.9}, "energy_without_thermal_terms_by_ωB97M-V_kJ_per_mol": -79.5, "centre": "Si2", "centre's_charge": 1.79, "centre's_neighbours": [{"atoms": "Si2–Ge5", "group": "GeH₃, which leaves", "length_ang": 2.926, "bond_order": 0.39, "charge": -0.26}, {"atoms": "Si2–O1", "group": "OH", "length_ang": 1.67, "bond_order": 0.69, "charge": -0.87, "hydrogen_bonds_accepted": 1, "angle_from_the_leaving_atom": 85}, {"atoms": "Si2–O3", "group": "OH", "length_ang": 1.666, "bond_order": 0.72, "charge": -0.91, "hydrogen_bonds_accepted": 0, "angle_from_the_leaving_atom": 81}, {"atoms": "Si2–O4", "group": "OH", "length_ang": 1.702, "bond_order": 0.63, "charge": -0.9, "hydrogen_bonds_accepted": 1, "angle_from_the_leaving_atom": 178}, {"atoms": "Si2–O13", "group": "OH", "length_ang": 1.67, "bond_order": 0.7, "charge": -0.88, "hydrogen_bonds_accepted": 1, "angle_from_the_leaving_atom": 85}]}, {"point": "intermediate 2", "what": "an intermediate with the bond broken and a new group on the centre", "molecules": "SiH₄O₄ + C₄H₁₂N⁺ + GeH₃⁻ + 3 H₂O", "free_energy_at_25_C_kJ_per_mol": {"ωB97M-V": -57.3, "PBE0-D3(BJ)": -50.8, "r²SCAN-D4": -55.3, "LC-ωPBE-D3(BJ)": -34.5, "ωB97M-V in C-PCM": -69.0}, "energy_without_thermal_terms_by_ωB97M-V_kJ_per_mol": -123.3, "centre": "Si2", "centre's_charge": 1.94, "centre's_neighbours": [{"atoms": "Si2–Ge5", "group": "GeH₃, which leaves", "length_ang": 4.465, "bond_order": 0, "charge": -0.4}, {"atoms": "Si2–O1", "group": "OH", "length_ang": 1.633, "bond_order": 0.76, "charge": -0.93, "hydrogen_bonds_accepted": 0, "angle_from_the_leaving_atom": 41}, {"atoms": "Si2–O3", "group": "OH", "length_ang": 1.626, "bond_order": 0.77, "charge": -0.94, "hydrogen_bonds_accepted": 0, "angle_from_the_leaving_atom": 88}, {"atoms": "Si2–O4", "group": "OH", "length_ang": 1.642, "bond_order": 0.74, "charge": -0.92, "hydrogen_bonds_accepted": 0, "angle_from_the_leaving_atom": 149}, {"atoms": "Si2–O6", "group": "OH", "length_ang": 1.643, "bond_order": 0.73, "charge": -0.92, "hydrogen_bonds_accepted": 1, "angle_from_the_leaving_atom": 89}]}, {"point": "saddle 3", "what": "Between the two ends of its descents, H37 moves from O13 to Ge5.", "unstable_mode_per_cm": "1293i", "that_mode_mostly_changes": ["O13–H37", "Ge5–H37"], "free_energy_at_25_C_kJ_per_mol": {"ωB97M-V": -38.1, "PBE0-D3(BJ)": -34.8, "r²SCAN-D4": -46.9, "LC-ωPBE-D3(BJ)": -23.9, "ωB97M-V in C-PCM": -49.4}, "energy_without_thermal_terms_by_ωB97M-V_kJ_per_mol": -88.2, "centre": "Si2", "centre's_charge": 1.91, "centre's_neighbours": [{"atoms": "Si2–Ge5", "group": "GeH₃, which leaves", "length_ang": 4.119, "bond_order": 0, "charge": -0.13}, {"atoms": "Si2–O1", "group": "OH", "length_ang": 1.633, "bond_order": 0.77, "charge": -0.94, "hydrogen_bonds_accepted": 0, "angle_from_the_leaving_atom": 132}, {"atoms": "Si2–O3", "group": "OH", "length_ang": 1.651, "bond_order": 0.72, "charge": -0.92, "hydrogen_bonds_accepted": 0, "angle_from_the_leaving_atom": 72}, {"atoms": "Si2–O4", "group": "OH", "length_ang": 1.656, "bond_order": 0.72, "charge": -0.92, "hydrogen_bonds_accepted": 0, "angle_from_the_leaving_atom": 115}, {"atoms": "Si2–O13", "group": "OH", "length_ang": 1.614, "bond_order": 0.81, "charge": -0.96, "hydrogen_bonds_accepted": 2, "angle_from_the_leaving_atom": 41}], "other_changing_bonds": [{"atoms": "Ge5–H37", "length_ang": 1.85, "bond_order": 0.55}, {"atoms": "O13–H37", "length_ang": 1.247, "bond_order": 0.37}]}, {"point": "the products' complex", "molecules": "SiH₃O₄⁻ + C₄H₁₂N⁺ + GeH₄ + 3 H₂O", "free_energy_at_25_C_kJ_per_mol": {"ωB97M-V": -114.6, "PBE0-D3(BJ)": -100.4, "r²SCAN-D4": -108.8, "LC-ωPBE-D3(BJ)": -105.9, "ωB97M-V in C-PCM": -109.0}, "energy_without_thermal_terms_by_ωB97M-V_kJ_per_mol": -172.8, "centre": "Si2", "centre's_charge": 1.87, "centre's_neighbours": [{"atoms": "Si2–Ge5", "group": "GeH₄, which leaves", "length_ang": 5.597, "bond_order": 0, "charge": 0.39}, {"atoms": "Si2–O1", "group": "OH", "length_ang": 1.667, "bond_order": 0.69, "charge": -0.93, "hydrogen_bonds_accepted": 0}, {"atoms": "Si2–O3", "group": "OH", "length_ang": 1.649, "bond_order": 0.72, "charge": -0.95, "hydrogen_bonds_accepted": 0}, {"atoms": "Si2–O4", "group": "OH", "length_ang": 1.665, "bond_order": 0.69, "charge": -0.94, "hydrogen_bonds_accepted": 0}, {"atoms": "Si2–O6", "group": "O", "length_ang": 1.585, "bond_order": 0.97, "charge": -1.09, "hydrogen_bonds_accepted": 2}], "imaginary_modes_counted_as_real_per_cm": ["34i"]}], "barrier": {"at_25_C_kJ_per_mol": {"ωB97M-V": 56.0, "PBE0-D3(BJ)": 62.4, "r²SCAN-D4": 60.0, "LC-ωPBE-D3(BJ)": 57.6, "ωB97M-V in C-PCM": 63.1}, "range_over_the_methods_kJ_per_mol": 7.1, "that_range_as_percent_of_ωB97M-V's_barrier": 13, "by_ωB97M-V_it_runs": "from the reactants' complex to saddle 1", "its_parts_by_ωB97M-V_kJ_per_mol": {"energy_in_a_vacuum": 74.9, "the_continuum": -30.0, "zero_point_energy": 1.4, "thermal_enthalpy": -4.7, "minus_T_times_entropy": 14.4}, "the_same_rise_by_the_structures'_B3LYP-D4_kJ_per_mol": 73.9}, "rates": [{"celsius": 25, "barrier_by_ωB97M-V_kJ_per_mol": 56.0, "log10_of_the_rate_per_second_with_1_mol_per_L_of_etchant_with_its_parts_together": {"ωB97M-V": 3.0, "PBE0-D3(BJ)": 1.9, "r²SCAN-D4": 2.3, "LC-ωPBE-D3(BJ)": 2.7, "ωB97M-V in C-PCM": 1.7}}, {"celsius": 80, "barrier_by_ωB97M-V_kJ_per_mol": 58.1, "log10_of_the_rate_per_second_with_1_mol_per_L_of_etchant_with_its_parts_together": {"ωB97M-V": 4.3, "PBE0-D3(BJ)": 3.3, "r²SCAN-D4": 3.7, "LC-ωPBE-D3(BJ)": 4.0, "ωB97M-V in C-PCM": 3.2}}], "net_reaction": {"about": "That bond's reaction with the neutral reagent, between separate molecules in the continuum with no explicit water, each at 1 mol/L but for water, which is pure. Against eight measured equilibria, ωB97M-V's net reactions are 28 kJ/mol (109%) too favourable for the four in which HF replaces a borate's OH, and 6 (47%) off on average for the rest.", "smiles": "O + O[Si](O)(O)[GeH3] >> O[Si](O)(O)O + [GeH4]", "free_energy_at_25_C_kJ_per_mol": {"ωB97M-V": -111.5, "PBE0-D3(BJ)": -96.2, "r²SCAN-D4": -108.9, "LC-ωPBE-D3(BJ)": -103.1, "CCSD(T)": -108.7, "ωB97M-V in C-PCM": -115.7}, "energy_without_thermal_terms_by_ωB97M-V_kJ_per_mol": -97.9}, "starts_in_the_search": 8850, "series": ["Si–GeH₃, with OH or GeH₃ on the centre, in which what changes is the number of GeH₃ groups on the centre", "Si–GeH₃, with H or OH on the centre, in which what changes is the number of OH groups on the centre", "Si–GeH₃, with OH or F on the centre, in which what changes is the number of F groups on the centre", "M(OH)₃–M′H₃, in which what changes is the elements M and M′", "Si(OH)₃–GeH₃ with each etchant"], "structures_ang": {"the separate cluster": ["O -0.523 -1.989 -0.038", "Si 0.410 -0.636 0.072", "O 1.190 -0.722 1.519", "O 1.567 -0.769 -1.092", "Ge -0.868 1.366 -0.151", "H -1.134 -2.079 -0.785", "H 0.675 -0.618 2.335", "H 2.160 -0.019 -1.254", "H -1.792 1.560 1.068", "H -1.745 1.314 -1.419", "H 0.060 2.593 -0.255"], "the reactants' complex": ["O -1.198 -0.641 0.804", "Si -1.994 -0.912 -0.550", "O -1.190 -1.873 -1.639", "O -2.292 0.443 -1.459", "Ge -4.096 -1.961 -0.054", "O -2.745 2.724 0.008", "C 2.090 -0.285 -0.991", "N 2.205 1.084 -0.389", "C 1.035 1.917 -0.821", "C 2.214 0.975 1.106", "C 3.477 1.729 -0.851", "O 0.559 -2.332 1.712", "O -1.389 1.616 2.078", "O 0.255 -3.900 -0.483", "H -1.320 0.714 1.617", "H -0.710 -2.652 -1.264", "H -2.492 1.277 -0.965", "H -3.925 -3.330 0.656", "H -4.979 -1.112 0.900", "H -4.983 -2.246 -1.295", "H -2.232 3.470 -0.338", "H 1.149 -0.733 -0.655", "H 2.097 -0.186 -2.082", "H 2.944 -0.885 -0.654", "H 0.117 1.425 -0.485", "H 1.128 2.910 -0.365", "H 1.048 1.994 -1.914", "H 1.277 0.506 1.425", "H 3.071 0.359 1.404", "H 2.301 1.983 1.528", "H 4.320 1.107 -0.527", "H 3.453 1.801 -1.945", "H 3.543 2.727 -0.403", "H 1.416 -1.881 1.703", "H -0.107 -1.645 1.374", "H -2.254 2.425 0.818", "H -1.944 1.467 2.858", "H 0.428 -3.411 0.365", "H -0.274 -4.671 -0.228"], "saddle 1": ["O -1.291 0.160 1.217", "Si -1.664 -1.440 1.092", "O -2.421 -2.141 2.396", "O -3.056 -1.345 0.134", "Ge -0.194 -2.801 -0.202", "O 0.216 -1.743 2.622", "C 1.062 2.080 -3.408", "N 0.277 1.443 -2.301", "C 1.200 1.081 -1.176", "C -0.760 2.405 -1.804", "C -0.396 0.206 -2.815", "O 2.395 -0.624 1.803", "O -0.056 -0.209 4.690", "O 0.755 1.461 2.596", "H -0.514 0.495 1.719", "H -1.777 -2.273 3.111", "H -2.926 -0.969 -0.748", "H -0.781 -3.177 -1.591", "H 1.170 -2.136 -0.486", "H 0.106 -4.142 0.510", "H 0.374 -2.681 2.798", "H 1.553 2.978 -3.014", "H 1.810 1.360 -3.762", "H 0.372 2.344 -4.217", "H 0.610 0.613 -0.382", "H 1.954 0.382 -1.554", "H 1.676 1.998 -0.809", "H -0.252 3.304 -1.438", "H -1.318 1.924 -0.993", "H -1.430 2.655 -2.636", "H -1.045 0.485 -3.653", "H -0.988 -0.230 -2.004", "H 0.376 -0.500 -3.145", "H 1.553 -1.130 2.094", "H 2.437 -0.743 0.843", "H -1.004 -0.126 4.871", "H 0.014 -0.880 3.923", "H 0.490 1.046 3.448", "H 1.473 0.868 2.272"], "intermediate 1": ["O 0.771 1.563 -1.395", "Si -0.804 1.499 -2.036", "O -1.051 2.052 -3.616", "O -1.196 3.033 -1.290", "Ge -0.284 -0.786 -3.130", "O -1.386 3.275 1.423", "C -0.160 -1.041 1.089", "N 1.124 -1.800 1.246", "C 2.128 -1.305 0.248", "C 0.869 -3.258 1.015", "C 1.659 -1.597 2.632", "O -2.931 0.928 1.462", "O -2.089 0.810 -1.159", "O 1.295 2.438 1.211", "H 1.346 0.828 -1.650", "H -1.345 2.977 -3.656", "H -0.554 3.728 -1.493", "H -0.634 -2.085 -2.319", "H 1.229 -1.041 -3.464", "H -0.967 -1.087 -4.508", "H -1.352 3.226 0.433", "H -0.541 -1.213 0.077", "H 0.042 0.024 1.243", "H -0.874 -1.409 1.835", "H 2.307 -0.241 0.434", "H 3.053 -1.879 0.374", "H 1.720 -1.453 -0.758", "H 0.134 -3.604 1.751", "H 0.480 -3.384 -0.002", "H 1.814 -3.801 1.134", "H 2.595 -2.158 2.730", "H 0.915 -1.964 3.349", "H 1.837 -0.525 2.781", "H -2.667 0.896 0.510", "H -3.881 1.120 1.450", "H -1.948 2.505 1.652", "H -2.218 -0.131 -1.341", "H 0.391 2.741 1.449", "H 1.175 2.117 0.290"], "saddle 2": ["O 0.560 1.465 -2.078", "Si -1.109 1.471 -2.021", "O -1.967 1.540 -3.449", "O -1.176 3.107 -1.556", "Ge -0.913 -1.335 -2.826", "O -1.391 1.957 1.882", "C -0.868 -1.965 1.291", "N 0.610 -1.815 1.490", "C 1.097 -0.608 0.745", "C 1.309 -3.035 0.971", "C 0.902 -1.652 2.951", "O 2.450 2.493 -0.314", "O -1.911 0.868 -0.686", "O 0.254 3.916 0.688", "H 0.924 0.614 -2.364", "H -2.240 2.439 -3.697", "H -2.065 3.444 -1.375", "H -2.020 -2.309 -2.235", "H 0.344 -2.267 -2.549", "H -1.113 -1.683 -4.360", "H -1.618 1.527 1.031", "H -1.065 -2.086 0.219", "H -1.364 -1.065 1.670", "H -1.205 -2.851 1.842", "H 0.568 0.273 1.123", "H 2.176 -0.510 0.910", "H 0.884 -0.749 -0.319", "H 0.942 -3.908 1.523", "H 1.083 -3.135 -0.098", "H 2.387 -2.910 1.124", "H 1.986 -1.546 3.080", "H 0.539 -2.541 3.480", "H 0.385 -0.755 3.311", "H 2.776 1.756 0.224", "H 1.798 2.088 -0.932", "H -0.772 2.669 1.607", "H -2.034 -0.092 -0.683", "H -0.261 3.711 -0.127", "H 1.116 3.480 0.507"], "intermediate 2": ["O 1.201 -1.538 -2.866", "Si 2.090 -1.454 -1.499", "O 1.273 -2.147 -0.276", "O 3.462 -2.330 -1.714", "Ge -1.822 -0.002 -3.089", "O 2.506 0.099 -1.163", "C -2.841 1.123 0.932", "N -1.599 0.436 1.413", "C -1.383 0.747 2.863", "C -0.423 0.917 0.618", "C -1.749 -1.046 1.237", "O 0.970 1.918 -2.368", "O 1.991 -1.527 2.243", "O 3.171 0.799 1.418", "H 0.374 -0.987 -2.927", "H 0.210 1.349 -2.649", "H 4.108 -2.009 -2.361", "H -2.550 -0.283 -4.482", "H -2.670 -1.063 -2.253", "H -2.729 1.249 -2.694", "H 2.943 0.633 0.472", "H -2.980 0.889 -0.130", "H -3.691 0.756 1.520", "H -2.717 2.203 1.071", "H -0.472 0.236 3.196", "H -1.274 1.833 2.973", "H -2.251 0.390 3.429", "H -0.340 2.003 0.740", "H 0.477 0.420 0.991", "H -0.587 0.663 -0.435", "H -1.896 -1.255 0.171", "H -0.838 -1.533 1.599", "H -2.618 -1.377 1.817", "H 1.366 2.226 -3.199", "H 2.450 -0.666 2.066", "H 1.967 0.820 -1.598", "H 2.676 -2.111 2.601", "H 2.654 1.579 1.669", "H 1.542 -1.956 0.663"], "saddle 3": ["O 2.098 -1.033 1.550", "Si 0.615 -1.546 2.004", "O 0.143 -0.362 3.053", "O 0.702 -3.000 2.792", "Ge -3.172 -0.336 0.927", "O -1.422 -4.291 0.368", "C 1.569 1.475 -1.028", "N 0.278 2.224 -0.889", "C -0.826 1.441 -1.532", "C -0.031 2.420 0.565", "C 0.400 3.559 -1.559", "O 3.038 -1.883 -0.833", "O -0.426 -1.760 0.789", "O 0.476 -2.032 -1.749", "H -1.735 -4.267 -0.548", "H -0.730 -0.456 3.461", "H 1.330 -3.072 3.526", "H -4.329 -0.981 1.787", "H -3.951 -0.087 -0.422", "H -3.191 1.128 1.514", "H -1.053 -3.388 0.525", "H 1.771 1.323 -2.095", "H 2.367 2.069 -0.567", "H 1.470 0.512 -0.516", "H -0.901 0.472 -1.028", "H -1.761 2.001 -1.421", "H -0.583 1.304 -2.593", "H -0.120 1.437 1.040", "H 0.786 2.992 1.020", "H -0.977 2.968 0.648", "H 1.208 4.120 -1.075", "H 0.628 3.397 -2.619", "H -0.553 4.091 -1.451", "H 2.156 -1.983 -1.276", "H 3.423 -2.772 -0.825", "H 2.486 -1.381 0.705", "H -1.529 -1.183 0.846", "H 0.251 -1.236 -2.252", "H 0.094 -1.884 -0.844"], "the products' complex": ["O 0.796 -2.070 -1.870", "Si 2.107 -1.746 -0.892", "O 1.679 -2.210 0.631", "O 3.216 -2.899 -1.355", "Ge -2.457 0.503 -3.225", "O 2.618 -0.251 -1.012", "C -2.777 1.155 1.070", "N -1.498 0.387 1.206", "C -1.117 0.298 2.653", "C -0.411 1.087 0.449", "C -1.683 -0.995 0.654", "O 1.538 1.453 -2.713", "O 2.599 -0.705 2.725", "O 3.184 1.287 0.993", "H 0.095 -1.401 -1.884", "H 0.579 1.402 -2.585", "H 3.619 -2.776 -2.227", "H -2.865 0.658 -4.701", "H -1.594 -0.760 -3.064", "H -3.716 0.376 -2.351", "H 2.505 1.977 1.013", "H -3.560 0.631 1.631", "H -2.623 2.162 1.477", "H -3.039 1.207 0.007", "H -0.177 -0.261 2.731", "H -0.990 1.315 3.042", "H -1.918 -0.221 3.193", "H -0.289 2.094 0.864", "H 0.516 0.516 0.559", "H -0.699 1.141 -0.606", "H -1.956 -0.912 -0.404", "H -0.739 -1.540 0.761", "H -2.483 -1.489 1.218", "H -1.651 1.737 -2.783", "H 2.853 0.089 2.183", "H 1.921 0.785 -2.067", "H 3.431 -1.038 3.093", "H 2.951 0.703 0.193", "H 2.035 -1.691 1.394"]}, "run_times": ["search by a learned potential (OrbMol-v2) plus a model of solvation (39 atoms): 1,223 s on 32 vCPUs (AMD EPYC).", "convergence of saddles, with the descents to their ends, by B3LYP-D4 in C-PCM water, in PySCF, 3 runs (39 atoms): 1,713 to 3,491 s each on 16 vCPUs (AMD EPYC, Intel Xeon).", "relaxation of the lowest candidates by B3LYP-D4 in C-PCM water, in PySCF, 5 runs (39 atoms): 97 to 1,368 s each on 16 vCPUs (AMD EPYC, Intel Xeon).", "vibrations by B3LYP-D4 in C-PCM water, in PySCF, 7 runs (39 atoms): 1,415 to 3,071 s each on 32 vCPUs (AMD EPYC, Intel Xeon).", "search by a learned potential (OrbMol-v2) plus a model of solvation, 2 runs (11 to 28 atoms): 26 to 2,044 s each on 16 vCPUs (AMD EPYC).", "relaxation of the lowest candidates by B3LYP-D4 in C-PCM water, in PySCF, 4 runs (3 to 11 atoms): 17 to 118 s each on 4 vCPUs (AMD EPYC).", "vibrations by B3LYP-D4 in C-PCM water, in PySCF, 4 runs (3 to 11 atoms): 7 to 237 s each on 4 vCPUs (AMD EPYC, Intel Xeon).", "relaxation of the lowest candidates by B3LYP-D4 in C-PCM water, in PySCF (28 atoms): 419 s on 8 vCPUs (AMD EPYC).", "vibrations by B3LYP-D4 in C-PCM water, in PySCF (28 atoms): 659 s on 16 vCPUs (AMD EPYC).", "search by a learned potential (OrbMol-v2) plus a model of solvation, 3 runs (3 to 9 atoms): 10 to 208 s each on 4 vCPUs (AMD EPYC).", "def2-TZVPD single points in PySCF, in four functionals in SMD water, and in ωB97M-V also in C-PCM and a vacuum, 7 runs (39 atoms): 1,516 to 2,213 s each on 8 vCPUs (AMD EPYC, Intel Xeon).", "def2-TZVPD single points in PySCF, in four functionals in SMD water, and in ωB97M-V also in C-PCM and a vacuum, 5 runs (3 to 28 atoms): 18 to 758 s each on 4 vCPUs (AMD EPYC, Intel Xeon)."]}